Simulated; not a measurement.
{"formula": "Ca2ZnN2", "space_group": "I4/mmm", "property": "point defect", "of": {"defect": "Li on Ca's site"}, "method": {"name": "HSE06 supercell at one k-point, with the atoms held where r²SCAN left them after a search in PBEsol, and corrected for its size", "program": "VASP 6.6.1, with our DFT code for the band gap and the permittivities, and pydefect 0.10.1 for the correction", "known_error": "Only two deep acceptors' levels were checked, which were 0.06 and 0.13 eV deeper than measured."}, "notes": ["Charges from +1 to −1 were calculated, in a supercell of 60 atoms whose images lie 10.1 Å apart. There, at one mean-value k-point, away from Γ, VASP relaxed ten defect structures with PBEsol, and then, with r²SCAN, the best at each charge that the defect held. A relaxation stops, often at its first step in the second functional, once it is predicted to gain under 4 meV more in the first or 8 meV in the second, and that gain is counted. One that runs out of steps may have up to 50 meV left. The size correction (after Kumagai and Oba) uses a static permittivity of 14.0 to 14.1 by axis.", "Only the nearest neighbours are listed, so longer bonds may be left out.", "A shallow level's depth isn't the hybrid's own, since the model takes its mass and permittivity from the study in r²SCAN."], "caution": "Some of these results are doubtful; see the notes after them.", "structure": {"cell": {"a": 3.571, "c": 12.503}, "sites": [["Ca", "4e", 0, 0, 0.3369], ["Zn", "2a", 0, 0, 0], ["N", "4e", 0, 0, 0.1456]], "relaxed_in": "r²SCAN", "starting_structure": "a measured one from the Crystallography Open Database"}, "values": {"host_band_gap_eV": 1.65, "stable_charges": [0, -1], "transition_levels": [{"charges": "0/-1", "above_valence_band_eV": 0.07, "below_conduction_band_eV": 1.57, "kind": "shallow acceptor"}]}, "ground_state": {"method": "r²SCAN", "program": "our DFT code", "energy_above_hull_meV_per_atom": 0, "magnetic_order": "none"}, "notes_on_the_results": {"notes": ["VASP then ran HSE06 on three of the defect's structures and on the perfect cell, with the atoms held. Those are the states that were stable in r²SCAN or might become so, and the hybrid hasn't tested any other charge. The valence-band top is the perfect cell's highest level, moved by r²SCAN's step from its k-point to the true top, and the gap of 1.6 eV is HSE06's by our DFT code.", "As the Fermi level rises through the gap, the defect's charge goes from 0 to −1. (0/−1) is shallow: no deeper state of its hole was found, and a hydrogen-like model with a calculated band mass of 1.1 free-electron masses binds it by roughly 0.074 eV. No positive state was found to be stable in the gap (though the crossing (+1/−1) lies only 0.01 eV inside the valence band).", "Counting from the valence-band top, the study from r²SCAN's energies, in the same gap, has (0/−1) shallow, about 0.074 eV from the valence-band top by a hydrogen-like model.", "At a charge of −1, it has 5 N at 2.31 to 2.64 Å, where Ca had 5 N at 2.39 to 2.53 Å.", "In HSE06 some of the charge is in a band at a charge of 0, so that state is left out.", "At a charge of +1, HSE06 leaves a force of 0.9 eV/Å, net of any in the perfect cell, on an atom of a localised state that misses being stable by 0.09 eV, so that state might gain up to some tenths of an eV by relaxing.", "These further numbers aren't settled. A state at a charge of 0 isn't counted, since some of the charge is in a band. If it is counted, then by HSE06's own states, at +1, 0 and −1, (0/−1) lies 0.18 eV above the valence-band top. The energy of so spread a hole depends on the cell. At its one k-point, the perfect crystal's highest filled level lies 0.12 eV below the valence-band top, and the hole gains up to 0.14 eV by exchange with itself.", "The remaining notes are on the crystal's structure and ground state.", "At its size, the gap in r²SCAN is typically 20 to 40% too narrow, by our tests, and can be under half the real one."]}, "run_times": {"this_property": ["Our DFT code, r²SCAN single point (5 atoms, 147 k-points): 5 s on 4 vCPUs (AMD EPYC).", "Our DFT code, HSE06 single point with band energies (5 atoms, 243 k-points, bands at 4 k-points): 34 s on 16 vCPUs (AMD EPYC).", "Our DFT code, r²SCAN single point with band energies (5 atoms, 243 k-points, bands at 4 k-points): 5 s on 4 vCPUs (AMD EPYC).", "Our DFT code, r²SCAN DFPT Γ-point phonons, permittivity and Born charges with their ground state (5 atoms, 288 k-points, further k-points of its own for the field's response): 30 s on 4 vCPUs (Intel Xeon 6975P-C).", "pydefect, finite-size charge corrections, 12 runs: 2 s each on 4 vCPUs, summing to 24 s.", "Its runs, timed or not, include those on the perfect crystal, and the semilocal search for the defect's structures."]}}